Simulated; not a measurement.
{"series": "on α-cristobalite SiO₂(101) with 4.9 single silanols per nm²: a precursor of Al binds at O–H and loses OiPr as iPrOH", "what_changes": "the rest of the precursor", "about": "These values are gathered from the members' own records, and the series may have further members that aren't given here. A pair of members is compared in the methods that have both. The methods disagree on it if two put it in opposite orders, each by more than any stated margin, and it's otherwise too close to tell if one is within that margin. Signs are counted likewise. A percentage is null where the mean size is within the margin. Agreement between methods doesn't show that they're right.", "quantities": [{"quantity": "the barrier from the lowest earlier minimum on the surface to the saddle, in eV", "methods_and_checks": ["Plane-wave PAW DFT on slabs in VASP 6.6.1, with no zero-point terms. A learned potential proposed the structures, r²SCAN+rVV10 converged them, and any other method is a single point on those. This sort of step missed our check against measurements. Against 4 measured apparent activation energies, of silanes with silica's OH and of water with Al–CH₃, with zero-point terms added, r²SCAN+rVV10 was off by 0.27 eV on average (31% of their mean size), and too low in 2. On the same structures the error was 0.26 eV (30%) in HSE06-D3(BJ), 0.28 eV (33%) in rev-vdW-DF2, 0.48 eV (56%) in RPBE. Of 5 differences over 0.3 eV between those cases, r²SCAN+rVV10 had the right sign in 3, and was off by 0.45 eV (55%) on average. One reference was measured in supercritical CO₂, and one is our slope through two measured rates. No barrier of a metal precursor, or on a nitride, was checked. As a rough test of energies, one molecule's ligand exchanges in r²SCAN+rVV10 released this share of a whole cycle's measured heat, which includes the film's condensation: 72% for Al₂O₃. These checks, and any counts of repeated searches, are from calculations in our DFT code, another code. On our DFT code's structures for 81 cases, VASP's barriers and energies differed from that code's by a mean 0.016 eV in r²SCAN+rVV10 (1.4% of their mean size), by 0.009 eV or less in HSE06-D3(BJ) and RPBE (under 1%), and by 0.031 eV in rev-vdW-DF2 (3%). In the 38 quickest of 64 cases that were repeated whole, r²SCAN+rVV10's values differed by a median 0.013 eV (1%). But three of those searches ended with another path or site, and had values up to fourfold, or 1.5 eV, apart. RPBE has no dispersion term, so can put a state that dispersion binds, as it does a large adsorbed molecule, far too high. The methods' agreement is therefore also counted without it. A value “on a cluster” is a hybrid's on the slab, corrected to the named method on a cluster that is cut from it, and so isn't independent of that hybrid's."], "members": [{"member": "Al(OiPr)₃ monomer", "r²SCAN+rVV10": 0.19, "HSE06-D3(BJ)": 0.24, "rev-vdW-DF2": 0.15, "RPBE": 0.26, "ωB97M-V on a cluster": 0.35}, {"member": "AlMe₂(OiPr) monomer", "r²SCAN+rVV10": 0.24, "HSE06-D3(BJ)": 0.26, "rev-vdW-DF2": 0.19, "RPBE": 0.26, "ωB97M-V on a cluster": 0.35}], "agreement": {"margin": 0.03, "all methods but RPBE and ωB97M-V on a cluster": {"on_each_member's_sign": {"agree": 2, "disagree": 0}, "on_each_pair's_order": {"agree": 0, "disagree": 0, "too_close_to_tell": 1}}, "all methods": {"on_each_member's_sign": {"agree": 2, "disagree": 0}, "on_each_pair's_order": {"agree": 0, "disagree": 0, "too_close_to_tell": 1}}, "HSE06-D3(BJ) against r²SCAN+rVV10": {"on_each_member's_sign": {"agree": 2, "disagree": 0}, "on_each_pair's_order": {"agree": 0, "disagree": 0, "too_close_to_tell": 1}, "mean_difference": 0.035, "mean_absolute_difference_as_percent_of_the_mean_size": 16.3, "mean_absolute_difference_in_changes_between_members_as_percent_of_their_mean_size": 60.0}, "rev-vdW-DF2 against r²SCAN+rVV10": {"on_each_member's_sign": {"agree": 2, "disagree": 0}, "on_each_pair's_order": {"agree": 1, "disagree": 0}, "mean_difference": -0.045, "mean_absolute_difference_as_percent_of_the_mean_size": 20.9, "mean_absolute_difference_in_changes_between_members_as_percent_of_their_mean_size": 20.0}, "RPBE against r²SCAN+rVV10": {"on_each_member's_sign": {"agree": 2, "disagree": 0}, "on_each_pair's_order": {"agree": 0, "disagree": 0, "too_close_to_tell": 1}, "mean_difference": 0.045, "mean_absolute_difference_as_percent_of_the_mean_size": 20.9, "mean_absolute_difference_in_changes_between_members_as_percent_of_their_mean_size": 100.0}, "ωB97M-V on a cluster against r²SCAN+rVV10": {"on_each_member's_sign": {"agree": 2, "disagree": 0}, "on_each_pair's_order": {"agree": 0, "disagree": 0, "too_close_to_tell": 1}, "mean_difference": 0.135, "mean_absolute_difference_as_percent_of_the_mean_size": 62.8, "mean_absolute_difference_in_changes_between_members_as_percent_of_their_mean_size": 100.0}}}, {"quantity": "the largest rise on the whole way from the reactants to the products, any desorption included, in eV", "methods_and_checks": ["Plane-wave PAW DFT on slabs in VASP 6.6.1, with no zero-point terms. A learned potential proposed the structures, r²SCAN+rVV10 converged them, and any other method is a single point on those. This sort of step missed our check against measurements. Against 4 measured apparent activation energies, of silanes with silica's OH and of water with Al–CH₃, with zero-point terms added, r²SCAN+rVV10 was off by 0.27 eV on average (31% of their mean size), and too low in 2. On the same structures the error was 0.26 eV (30%) in HSE06-D3(BJ), 0.28 eV (33%) in rev-vdW-DF2, 0.48 eV (56%) in RPBE. Of 5 differences over 0.3 eV between those cases, r²SCAN+rVV10 had the right sign in 3, and was off by 0.45 eV (55%) on average. One reference was measured in supercritical CO₂, and one is our slope through two measured rates. No barrier of a metal precursor, or on a nitride, was checked. As a rough test of energies, one molecule's ligand exchanges in r²SCAN+rVV10 released this share of a whole cycle's measured heat, which includes the film's condensation: 72% for Al₂O₃. These checks, and any counts of repeated searches, are from calculations in our DFT code, another code. On our DFT code's structures for 81 cases, VASP's barriers and energies differed from that code's by a mean 0.016 eV in r²SCAN+rVV10 (1.4% of their mean size), by 0.009 eV or less in HSE06-D3(BJ) and RPBE (under 1%), and by 0.031 eV in rev-vdW-DF2 (3%). In the 38 quickest of 64 cases that were repeated whole, r²SCAN+rVV10's values differed by a median 0.013 eV (1%). But three of those searches ended with another path or site, and had values up to fourfold, or 1.5 eV, apart. RPBE has no dispersion term, so can put a state that dispersion binds, as it does a large adsorbed molecule, far too high. The methods' agreement is therefore also counted without it. A value “on a cluster” is a hybrid's on the slab, corrected to the named method on a cluster that is cut from it, and so isn't independent of that hybrid's."], "members": [{"member": "Al(OiPr)₃ monomer", "r²SCAN+rVV10": 1.0, "HSE06-D3(BJ)": 0.96, "rev-vdW-DF2": 0.95, "RPBE": 0.42, "ωB97M-V on a cluster": 0.92}, {"member": "AlMe₂(OiPr) monomer", "r²SCAN+rVV10": 1.4, "HSE06-D3(BJ)": 1.31, "rev-vdW-DF2": 1.27, "RPBE": 0.58, "ωB97M-V on a cluster": 1.33}], "agreement": {"margin": 0.03, "all methods but RPBE and ωB97M-V on a cluster": {"on_each_member's_sign": {"agree": 2, "disagree": 0}, "on_each_pair's_order": {"agree": 1, "disagree": 0}}, "all methods": {"on_each_member's_sign": {"agree": 2, "disagree": 0}, "on_each_pair's_order": {"agree": 1, "disagree": 0}}, "HSE06-D3(BJ) against r²SCAN+rVV10": {"on_each_member's_sign": {"agree": 2, "disagree": 0}, "on_each_pair's_order": {"agree": 1, "disagree": 0}, "mean_difference": -0.065, "mean_absolute_difference_as_percent_of_the_mean_size": 5.4, "mean_absolute_difference_in_changes_between_members_as_percent_of_their_mean_size": 12.5}, "rev-vdW-DF2 against r²SCAN+rVV10": {"on_each_member's_sign": {"agree": 2, "disagree": 0}, "on_each_pair's_order": {"agree": 1, "disagree": 0}, "mean_difference": -0.09, "mean_absolute_difference_as_percent_of_the_mean_size": 7.5, "mean_absolute_difference_in_changes_between_members_as_percent_of_their_mean_size": 20.0}, "RPBE against r²SCAN+rVV10": {"on_each_member's_sign": {"agree": 2, "disagree": 0}, "on_each_pair's_order": {"agree": 1, "disagree": 0}, "mean_difference": -0.7, "mean_absolute_difference_as_percent_of_the_mean_size": 58.3, "mean_absolute_difference_in_changes_between_members_as_percent_of_their_mean_size": 60.0}, "ωB97M-V on a cluster against r²SCAN+rVV10": {"on_each_member's_sign": {"agree": 2, "disagree": 0}, "on_each_pair's_order": {"agree": 1, "disagree": 0}, "mean_difference": -0.075, "mean_absolute_difference_as_percent_of_the_mean_size": 6.2, "mean_absolute_difference_in_changes_between_members_as_percent_of_their_mean_size": 2.5}}}, {"quantity": "the saddle's energy from the gas, in eV", "methods_and_checks": ["Plane-wave PAW DFT on slabs in VASP 6.6.1, with no zero-point terms. A learned potential proposed the structures, r²SCAN+rVV10 converged them, and any other method is a single point on those. This sort of step missed our check against measurements. Against 4 measured apparent activation energies, of silanes with silica's OH and of water with Al–CH₃, with zero-point terms added, r²SCAN+rVV10 was off by 0.27 eV on average (31% of their mean size), and too low in 2. On the same structures the error was 0.26 eV (30%) in HSE06-D3(BJ), 0.28 eV (33%) in rev-vdW-DF2, 0.48 eV (56%) in RPBE. Of 5 differences over 0.3 eV between those cases, r²SCAN+rVV10 had the right sign in 3, and was off by 0.45 eV (55%) on average. One reference was measured in supercritical CO₂, and one is our slope through two measured rates. No barrier of a metal precursor, or on a nitride, was checked. As a rough test of energies, one molecule's ligand exchanges in r²SCAN+rVV10 released this share of a whole cycle's measured heat, which includes the film's condensation: 72% for Al₂O₃. These checks, and any counts of repeated searches, are from calculations in our DFT code, another code. On our DFT code's structures for 81 cases, VASP's barriers and energies differed from that code's by a mean 0.016 eV in r²SCAN+rVV10 (1.4% of their mean size), by 0.009 eV or less in HSE06-D3(BJ) and RPBE (under 1%), and by 0.031 eV in rev-vdW-DF2 (3%). In the 38 quickest of 64 cases that were repeated whole, r²SCAN+rVV10's values differed by a median 0.013 eV (1%). But three of those searches ended with another path or site, and had values up to fourfold, or 1.5 eV, apart. RPBE has no dispersion term, so can put a state that dispersion binds, as it does a large adsorbed molecule, far too high. The methods' agreement is therefore also counted without it. A value “on a cluster” is a hybrid's on the slab, corrected to the named method on a cluster that is cut from it, and so isn't independent of that hybrid's."], "members": [{"member": "Al(OiPr)₃ monomer", "r²SCAN+rVV10": -2.0, "HSE06-D3(BJ)": -1.94, "rev-vdW-DF2": -1.87, "RPBE": -0.35, "ωB97M-V on a cluster": -1.81}, {"member": "AlMe₂(OiPr) monomer", "r²SCAN+rVV10": -1.43, "HSE06-D3(BJ)": -1.35, "rev-vdW-DF2": -1.27, "RPBE": -0.05, "ωB97M-V on a cluster": -1.27}], "agreement": {"margin": 0.03, "all methods but RPBE and ωB97M-V on a cluster": {"on_each_member's_sign": {"agree": 2, "disagree": 0}, "on_each_pair's_order": {"agree": 1, "disagree": 0}}, "all methods": {"on_each_member's_sign": {"agree": 2, "disagree": 0}, "on_each_pair's_order": {"agree": 1, "disagree": 0}}, "HSE06-D3(BJ) against r²SCAN+rVV10": {"on_each_member's_sign": {"agree": 2, "disagree": 0}, "on_each_pair's_order": {"agree": 1, "disagree": 0}, "mean_difference": 0.07, "mean_absolute_difference_as_percent_of_the_mean_size": 4.1, "mean_absolute_difference_in_changes_between_members_as_percent_of_their_mean_size": 3.5}, "rev-vdW-DF2 against r²SCAN+rVV10": {"on_each_member's_sign": {"agree": 2, "disagree": 0}, "on_each_pair's_order": {"agree": 1, "disagree": 0}, "mean_difference": 0.145, "mean_absolute_difference_as_percent_of_the_mean_size": 8.5, "mean_absolute_difference_in_changes_between_members_as_percent_of_their_mean_size": 5.3}, "RPBE against r²SCAN+rVV10": {"on_each_member's_sign": {"agree": 2, "disagree": 0}, "on_each_pair's_order": {"agree": 1, "disagree": 0}, "mean_difference": 1.51, "mean_absolute_difference_as_percent_of_the_mean_size": 88.3, "mean_absolute_difference_in_changes_between_members_as_percent_of_their_mean_size": 47.4}, "ωB97M-V on a cluster against r²SCAN+rVV10": {"on_each_member's_sign": {"agree": 2, "disagree": 0}, "on_each_pair's_order": {"agree": 1, "disagree": 0}, "mean_difference": 0.175, "mean_absolute_difference_as_percent_of_the_mean_size": 10.2, "mean_absolute_difference_in_changes_between_members_as_percent_of_their_mean_size": 5.3}}}, {"quantity": "the adsorption energy, in eV", "methods_and_checks": ["Plane-wave PAW DFT on slabs in VASP 6.6.1, with no zero-point terms. A learned potential proposed the structures, r²SCAN+rVV10 converged them, and any other method is a single point on those. This sort of step missed our check against measurements. Against 4 measured apparent activation energies, of silanes with silica's OH and of water with Al–CH₃, with zero-point terms added, r²SCAN+rVV10 was off by 0.27 eV on average (31% of their mean size), and too low in 2. On the same structures the error was 0.26 eV (30%) in HSE06-D3(BJ), 0.28 eV (33%) in rev-vdW-DF2, 0.48 eV (56%) in RPBE. Of 5 differences over 0.3 eV between those cases, r²SCAN+rVV10 had the right sign in 3, and was off by 0.45 eV (55%) on average. One reference was measured in supercritical CO₂, and one is our slope through two measured rates. No barrier of a metal precursor, or on a nitride, was checked. As a rough test of energies, one molecule's ligand exchanges in r²SCAN+rVV10 released this share of a whole cycle's measured heat, which includes the film's condensation: 72% for Al₂O₃. These checks, and any counts of repeated searches, are from calculations in our DFT code, another code. On our DFT code's structures for 81 cases, VASP's barriers and energies differed from that code's by a mean 0.016 eV in r²SCAN+rVV10 (1.4% of their mean size), by 0.009 eV or less in HSE06-D3(BJ) and RPBE (under 1%), and by 0.031 eV in rev-vdW-DF2 (3%). In the 38 quickest of 64 cases that were repeated whole, r²SCAN+rVV10's values differed by a median 0.013 eV (1%). But three of those searches ended with another path or site, and had values up to fourfold, or 1.5 eV, apart. RPBE has no dispersion term, so can put a state that dispersion binds, as it does a large adsorbed molecule, far too high. The methods' agreement is therefore also counted without it. A value “on a cluster” is a hybrid's on the slab, corrected to the named method on a cluster that is cut from it, and so isn't independent of that hybrid's."], "members": [{"member": "Al(OiPr)₃ monomer", "r²SCAN+rVV10": -2.19, "HSE06-D3(BJ)": -2.19, "rev-vdW-DF2": -2.01, "RPBE": -0.61, "ωB97M-V on a cluster": -2.16}, {"member": "AlMe₂(OiPr) monomer", "r²SCAN+rVV10": -1.67, "HSE06-D3(BJ)": -1.61, "rev-vdW-DF2": -1.46, "RPBE": -0.31, "ωB97M-V on a cluster": -1.62}], "agreement": {"margin": 0.03, "all methods but RPBE and ωB97M-V on a cluster": {"on_each_member's_sign": {"agree": 2, "disagree": 0}, "on_each_pair's_order": {"agree": 1, "disagree": 0}}, "all methods": {"on_each_member's_sign": {"agree": 2, "disagree": 0}, "on_each_pair's_order": {"agree": 1, "disagree": 0}}, "HSE06-D3(BJ) against r²SCAN+rVV10": {"on_each_member's_sign": {"agree": 2, "disagree": 0}, "on_each_pair's_order": {"agree": 1, "disagree": 0}, "mean_difference": 0.03, "mean_absolute_difference_as_percent_of_the_mean_size": 1.6, "mean_absolute_difference_in_changes_between_members_as_percent_of_their_mean_size": 11.5}, "rev-vdW-DF2 against r²SCAN+rVV10": {"on_each_member's_sign": {"agree": 2, "disagree": 0}, "on_each_pair's_order": {"agree": 1, "disagree": 0}, "mean_difference": 0.195, "mean_absolute_difference_as_percent_of_the_mean_size": 10.1, "mean_absolute_difference_in_changes_between_members_as_percent_of_their_mean_size": 5.8}, "RPBE against r²SCAN+rVV10": {"on_each_member's_sign": {"agree": 2, "disagree": 0}, "on_each_pair's_order": {"agree": 1, "disagree": 0}, "mean_difference": 1.47, "mean_absolute_difference_as_percent_of_the_mean_size": 76.2, "mean_absolute_difference_in_changes_between_members_as_percent_of_their_mean_size": 42.3}, "ωB97M-V on a cluster against r²SCAN+rVV10": {"on_each_member's_sign": {"agree": 2, "disagree": 0}, "on_each_pair's_order": {"agree": 1, "disagree": 0}, "mean_difference": 0.04, "mean_absolute_difference_as_percent_of_the_mean_size": 2.1, "mean_absolute_difference_in_changes_between_members_as_percent_of_their_mean_size": 3.8}}}, {"quantity": "the reaction energy, in eV", "methods_and_checks": ["Plane-wave PAW DFT on slabs in VASP 6.6.1, with no zero-point terms. A learned potential proposed the structures, r²SCAN+rVV10 converged them, and any other method is a single point on those. This sort of step missed our check against measurements. Against 4 measured apparent activation energies, of silanes with silica's OH and of water with Al–CH₃, with zero-point terms added, r²SCAN+rVV10 was off by 0.27 eV on average (31% of their mean size), and too low in 2. On the same structures the error was 0.26 eV (30%) in HSE06-D3(BJ), 0.28 eV (33%) in rev-vdW-DF2, 0.48 eV (56%) in RPBE. Of 5 differences over 0.3 eV between those cases, r²SCAN+rVV10 had the right sign in 3, and was off by 0.45 eV (55%) on average. One reference was measured in supercritical CO₂, and one is our slope through two measured rates. No barrier of a metal precursor, or on a nitride, was checked. As a rough test of energies, one molecule's ligand exchanges in r²SCAN+rVV10 released this share of a whole cycle's measured heat, which includes the film's condensation: 72% for Al₂O₃. These checks, and any counts of repeated searches, are from calculations in our DFT code, another code. On our DFT code's structures for 81 cases, VASP's barriers and energies differed from that code's by a mean 0.016 eV in r²SCAN+rVV10 (1.4% of their mean size), by 0.009 eV or less in HSE06-D3(BJ) and RPBE (under 1%), and by 0.031 eV in rev-vdW-DF2 (3%). In the 38 quickest of 64 cases that were repeated whole, r²SCAN+rVV10's values differed by a median 0.013 eV (1%). But three of those searches ended with another path or site, and had values up to fourfold, or 1.5 eV, apart. RPBE has no dispersion term, so can put a state that dispersion binds, as it does a large adsorbed molecule, far too high. The methods' agreement is therefore also counted without it. A value “on a cluster” is a hybrid's on the slab, corrected to the named method on a cluster that is cut from it, and so isn't independent of that hybrid's."], "members": [{"member": "Al(OiPr)₃ monomer", "r²SCAN+rVV10": -1.91, "HSE06-D3(BJ)": -1.92, "rev-vdW-DF2": -1.72, "RPBE": -0.87}, {"member": "AlMe₂(OiPr) monomer", "r²SCAN+rVV10": -1.17, "HSE06-D3(BJ)": -1.16, "rev-vdW-DF2": -1.0, "RPBE": -0.52}], "agreement": {"margin": 0.03, "all methods but RPBE": {"on_each_member's_sign": {"agree": 2, "disagree": 0}, "on_each_pair's_order": {"agree": 1, "disagree": 0}}, "all methods": {"on_each_member's_sign": {"agree": 2, "disagree": 0}, "on_each_pair's_order": {"agree": 1, "disagree": 0}}, "HSE06-D3(BJ) against r²SCAN+rVV10": {"on_each_member's_sign": {"agree": 2, "disagree": 0}, "on_each_pair's_order": {"agree": 1, "disagree": 0}, "mean_difference": 0.0, "mean_absolute_difference_as_percent_of_the_mean_size": 0.6, "mean_absolute_difference_in_changes_between_members_as_percent_of_their_mean_size": 2.7}, "rev-vdW-DF2 against r²SCAN+rVV10": {"on_each_member's_sign": {"agree": 2, "disagree": 0}, "on_each_pair's_order": {"agree": 1, "disagree": 0}, "mean_difference": 0.18, "mean_absolute_difference_as_percent_of_the_mean_size": 11.7, "mean_absolute_difference_in_changes_between_members_as_percent_of_their_mean_size": 2.7}, "RPBE against r²SCAN+rVV10": {"on_each_member's_sign": {"agree": 2, "disagree": 0}, "on_each_pair's_order": {"agree": 1, "disagree": 0}, "mean_difference": 0.845, "mean_absolute_difference_as_percent_of_the_mean_size": 54.9, "mean_absolute_difference_in_changes_between_members_as_percent_of_their_mean_size": 52.7}}}]}